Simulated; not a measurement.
{"series": "Wet etching by H₂O₂, keeping its O–O bond, with 3 further water molecules: M(OH)₃–OSi(OH)₃", "what_changes": "the element M", "about": "These values are gathered from the members' own records, and the series may have further members that aren't given here. A pair of members is compared in the methods that have both. The methods disagree on it if two put it in opposite orders, each by more than any stated margin, and it's otherwise too close to tell if one is within that margin. Signs are counted likewise. A percentage is null where the mean size is within the margin. Agreement between methods doesn't show that they're right.", "quantities": [{"quantity": "the free-energy barrier at 25 °C, in kJ/mol, as the largest rise from the separate reactants, their complex or an intermediate", "methods_and_checks": ["Each cluster is a free molecule, whose name gives the bond that breaks after a dash, or as atoms 1 and 2 of its SMILES, and one step's rate isn't a film's etch rate. The functionals' values are def2-TZVPD single points by PySCF 2.15.1, in SMD water unless another continuum is named, on B3LYP-D4's structures, which a learned potential proposed, and with B3LYP-D4's vibrations. Any CCSD(T) is Psi4 1.11's DLPNO, with MP2's correction to the basis limit and ωB97M-V's solvation. The separate reactants are the cluster alone, and the etchant with its waters, each at 1 mol/L but for water, which is pure. Every method's barrier is along the path whose top is the lowest found by ωB97M-V, though it may start from a minimum beside that path, and every method's highest free energy is on that same path, which needn't be the lowest by the other methods. These calculations missed their check against measurements. ωB97M-V's barriers are 13 kJ/mol (17%) off on average for molecules in water, and order 49 of 53 clearly different pairs rightly, but its differences are about as far off as the measured ones are large. Against films' etch rates it's 27 kJ/mol (30%) off for Si, Ge and their compounds, and 44 (54%) too low for metals' oxides. It orders only 24 of 35 clear pairs of films rightly, and wrongly makes nitride faster than silica in dilute HF, and Ge slower than Si in H₂O₂.", {"for": ["Sn(OH)₃–OSi(OH)₃", "Ti(OH)₃–OSi(OH)₃", "Zr(OH)₃–OSi(OH)₃"], "about": "A metal starts with at most four neighbours here, fewer than it has in many solids, and so may react far more easily than its film. Its levels include its uptake of water, which is taken to be fast, so they aren't like for like with a nonmetal's. It can take up only the case's own few waters, which it shares with any second metal, so it may still have too few."}], "members": [{"member": "Si(OH)₃–OSi(OH)₃", "note": "Associative.", "ωB97M-V": 75.2, "PBE0-D3(BJ)": 76.8, "r²SCAN-D4": 68.7, "LC-ωPBE-D3(BJ)": 80.9, "ωB97M-V in C-PCM": 77.0}, {"member": "Ge(OH)₃–OSi(OH)₃", "note": "Associative.", "ωB97M-V": 50.9, "PBE0-D3(BJ)": 53.6, "r²SCAN-D4": 42.0, "LC-ωPBE-D3(BJ)": 59.4, "ωB97M-V in C-PCM": 51.6}, {"member": "Sn(OH)₃–OSi(OH)₃", "note": "Binding first.", "ωB97M-V": 52.6, "PBE0-D3(BJ)": 47.5, "r²SCAN-D4": 46.9, "LC-ωPBE-D3(BJ)": 54.4, "ωB97M-V in C-PCM": 50.9}, {"member": "Ti(OH)₃–OSi(OH)₃", "note": "Binding first.", "ωB97M-V": 41.6, "PBE0-D3(BJ)": 42.4, "r²SCAN-D4": 37.5, "LC-ωPBE-D3(BJ)": 38.3, "ωB97M-V in C-PCM": 48.8}, {"member": "Zr(OH)₃–OSi(OH)₃", "note": "Binding first.", "ωB97M-V": 56.9, "PBE0-D3(BJ)": 46.5, "r²SCAN-D4": 48.1, "LC-ωPBE-D3(BJ)": 54.9, "ωB97M-V in C-PCM": 65.4}], "agreement": {"margin": 4.0, "all methods": {"on_each_member's_sign": {"agree": 5, "disagree": 0}, "on_each_pair's_order": {"agree": 5, "disagree": 2, "too_close_to_tell": 3}}, "PBE0-D3(BJ) against ωB97M-V": {"on_each_member's_sign": {"agree": 5, "disagree": 0}, "on_each_pair's_order": {"agree": 7, "disagree": 1, "too_close_to_tell": 2}, "mean_difference": -2.08, "mean_absolute_difference_as_percent_of_the_mean_size": 7.4, "mean_absolute_difference_in_changes_between_members_as_percent_of_their_mean_size": 44.9}, "r²SCAN-D4 against ωB97M-V": {"on_each_member's_sign": {"agree": 5, "disagree": 0}, "on_each_pair's_order": {"agree": 8, "disagree": 0, "too_close_to_tell": 2}, "mean_difference": -6.8, "mean_absolute_difference_as_percent_of_the_mean_size": 12.3, "mean_absolute_difference_in_changes_between_members_as_percent_of_their_mean_size": 17.3}, "LC-ωPBE-D3(BJ) against ωB97M-V": {"on_each_member's_sign": {"agree": 5, "disagree": 0}, "on_each_pair's_order": {"agree": 7, "disagree": 1, "too_close_to_tell": 2}, "mean_difference": 2.14, "mean_absolute_difference_as_percent_of_the_mean_size": 7.7, "mean_absolute_difference_in_changes_between_members_as_percent_of_their_mean_size": 42.8}, "ωB97M-V in C-PCM against ωB97M-V": {"on_each_member's_sign": {"agree": 5, "disagree": 0}, "on_each_pair's_order": {"agree": 7, "disagree": 0, "too_close_to_tell": 3}, "mean_difference": 3.3, "mean_absolute_difference_as_percent_of_the_mean_size": 7.2, "mean_absolute_difference_in_changes_between_members_as_percent_of_their_mean_size": 36.7}}}, {"quantity": "the path's highest free energy above the separate reactants at 25 °C, in kJ/mol", "methods_and_checks": ["Each cluster is a free molecule, whose name gives the bond that breaks after a dash, or as atoms 1 and 2 of its SMILES, and one step's rate isn't a film's etch rate. The functionals' values are def2-TZVPD single points by PySCF 2.15.1, in SMD water unless another continuum is named, on B3LYP-D4's structures, which a learned potential proposed, and with B3LYP-D4's vibrations. Any CCSD(T) is Psi4 1.11's DLPNO, with MP2's correction to the basis limit and ωB97M-V's solvation. The separate reactants are the cluster alone, and the etchant with its waters, each at 1 mol/L but for water, which is pure. Every method's barrier is along the path whose top is the lowest found by ωB97M-V, though it may start from a minimum beside that path, and every method's highest free energy is on that same path, which needn't be the lowest by the other methods. These calculations missed their check against measurements. ωB97M-V's barriers are 13 kJ/mol (17%) off on average for molecules in water, and order 49 of 53 clearly different pairs rightly, but its differences are about as far off as the measured ones are large. Against films' etch rates it's 27 kJ/mol (30%) off for Si, Ge and their compounds, and 44 (54%) too low for metals' oxides. It orders only 24 of 35 clear pairs of films rightly, and wrongly makes nitride faster than silica in dilute HF, and Ge slower than Si in H₂O₂.", {"for": ["Sn(OH)₃–OSi(OH)₃", "Ti(OH)₃–OSi(OH)₃", "Zr(OH)₃–OSi(OH)₃"], "about": "A metal starts with at most four neighbours here, fewer than it has in many solids, and so may react far more easily than its film. Its levels include its uptake of water, which is taken to be fast, so they aren't like for like with a nonmetal's. It can take up only the case's own few waters, which it shares with any second metal, so it may still have too few."}], "members": [{"member": "Si(OH)₃–OSi(OH)₃", "ωB97M-V": 75.2, "PBE0-D3(BJ)": 76.8, "r²SCAN-D4": 68.7, "LC-ωPBE-D3(BJ)": 80.9, "ωB97M-V in C-PCM": 77.0}, {"member": "Ge(OH)₃–OSi(OH)₃", "ωB97M-V": 50.9, "PBE0-D3(BJ)": 53.6, "r²SCAN-D4": 42.0, "LC-ωPBE-D3(BJ)": 59.4, "ωB97M-V in C-PCM": 51.6}, {"member": "Sn(OH)₃–OSi(OH)₃", "ωB97M-V": 12.6, "PBE0-D3(BJ)": 13.9, "r²SCAN-D4": -6.3, "LC-ωPBE-D3(BJ)": 19.2, "ωB97M-V in C-PCM": 5.8}, {"member": "Ti(OH)₃–OSi(OH)₃", "ωB97M-V": 26.7, "PBE0-D3(BJ)": 21.1, "r²SCAN-D4": 4.5, "LC-ωPBE-D3(BJ)": 30.5, "ωB97M-V in C-PCM": 22.3}, {"member": "Zr(OH)₃–OSi(OH)₃", "ωB97M-V": -0.3, "PBE0-D3(BJ)": -0.2, "r²SCAN-D4": -15.9, "LC-ωPBE-D3(BJ)": 6.4, "ωB97M-V in C-PCM": -12.2}], "agreement": {"margin": 4.0, "all methods": {"on_each_member's_sign": {"agree": 3, "disagree": 2}, "on_each_pair's_order": {"agree": 10, "disagree": 0}}, "PBE0-D3(BJ) against ωB97M-V": {"on_each_member's_sign": {"agree": 4, "disagree": 0, "too_close_to_tell": 1}, "on_each_pair's_order": {"agree": 10, "disagree": 0}, "mean_difference": 0.02, "mean_absolute_difference_as_percent_of_the_mean_size": 6.8, "mean_absolute_difference_in_changes_between_members_as_percent_of_their_mean_size": 9.6}, "r²SCAN-D4 against ωB97M-V": {"on_each_member's_sign": {"agree": 3, "disagree": 1, "too_close_to_tell": 1}, "on_each_pair's_order": {"agree": 10, "disagree": 0}, "mean_difference": -14.4, "mean_absolute_difference_as_percent_of_the_mean_size": 43.5, "mean_absolute_difference_in_changes_between_members_as_percent_of_their_mean_size": 21.9}, "LC-ωPBE-D3(BJ) against ωB97M-V": {"on_each_member's_sign": {"agree": 4, "disagree": 0, "too_close_to_tell": 1}, "on_each_pair's_order": {"agree": 10, "disagree": 0}, "mean_difference": 6.26, "mean_absolute_difference_as_percent_of_the_mean_size": 18.9, "mean_absolute_difference_in_changes_between_members_as_percent_of_their_mean_size": 5.5}, "ωB97M-V in C-PCM against ωB97M-V": {"on_each_member's_sign": {"agree": 4, "disagree": 0, "too_close_to_tell": 1}, "on_each_pair's_order": {"agree": 10, "disagree": 0}, "mean_difference": -4.12, "mean_absolute_difference_as_percent_of_the_mean_size": 15.4, "mean_absolute_difference_in_changes_between_members_as_percent_of_their_mean_size": 18.4}}}, {"quantity": "the free energy of the whole reaction with the neutral reagent, between separate molecules with no explicit water at 25 °C, in kJ/mol", "methods_and_checks": ["Each cluster is a free molecule, whose name gives the bond that breaks after a dash, or as atoms 1 and 2 of its SMILES, and one step's rate isn't a film's etch rate. The functionals' values are def2-TZVPD single points by PySCF 2.15.1, in SMD water unless another continuum is named, on B3LYP-D4's structures, which a learned potential proposed, and with B3LYP-D4's vibrations. Any CCSD(T) is Psi4 1.11's DLPNO, with MP2's correction to the basis limit and ωB97M-V's solvation. The separate reactants are the cluster alone, and the etchant with its waters, each at 1 mol/L but for water, which is pure.", "Against eight measured equilibria, ωB97M-V's net reactions are 28 kJ/mol (109%) too favourable for the four in which HF replaces a borate's OH, and 6 (47%) off on average for the rest."], "members": [{"member": "Si(OH)₃–OSi(OH)₃", "ωB97M-V": 23.8, "PBE0-D3(BJ)": 25.3, "r²SCAN-D4": 21.1, "LC-ωPBE-D3(BJ)": 28.0, "CCSD(T)": 24.5, "ωB97M-V in C-PCM": 23.8}, {"member": "Ge(OH)₃–OSi(OH)₃", "ωB97M-V": 16.7, "PBE0-D3(BJ)": 17.9, "r²SCAN-D4": 13.1, "LC-ωPBE-D3(BJ)": 20.2, "CCSD(T)": 15.3, "ωB97M-V in C-PCM": 20.3}, {"member": "Sn(OH)₃–OSi(OH)₃", "ωB97M-V": 14.5, "PBE0-D3(BJ)": 14.6, "r²SCAN-D4": 9.0, "LC-ωPBE-D3(BJ)": 18.1, "CCSD(T)": 15.1, "ωB97M-V in C-PCM": 15.3}, {"member": "Ti(OH)₃–OSi(OH)₃", "ωB97M-V": 2.3, "PBE0-D3(BJ)": 5.3, "r²SCAN-D4": -6.1, "LC-ωPBE-D3(BJ)": 7.5, "CCSD(T)": 1.7, "ωB97M-V in C-PCM": 1.0}, {"member": "Zr(OH)₃–OSi(OH)₃", "ωB97M-V": 10.5, "PBE0-D3(BJ)": 12.4, "r²SCAN-D4": 2.1, "LC-ωPBE-D3(BJ)": 16.0, "CCSD(T)": 6.8, "ωB97M-V in C-PCM": 9.0}], "agreement": {"margin": 4.0, "all methods": {"on_each_member's_sign": {"agree": 3, "disagree": 1, "too_close_to_tell": 1}, "on_each_pair's_order": {"agree": 7, "disagree": 0, "too_close_to_tell": 3}}, "PBE0-D3(BJ) against ωB97M-V": {"on_each_member's_sign": {"agree": 4, "disagree": 0, "too_close_to_tell": 1}, "on_each_pair's_order": {"agree": 8, "disagree": 0, "too_close_to_tell": 2}, "mean_difference": 1.54, "mean_absolute_difference_as_percent_of_the_mean_size": 11.4, "mean_absolute_difference_in_changes_between_members_as_percent_of_their_mean_size": 13.2}, "r²SCAN-D4 against ωB97M-V": {"on_each_member's_sign": {"agree": 3, "disagree": 0, "too_close_to_tell": 2}, "on_each_pair's_order": {"agree": 8, "disagree": 0, "too_close_to_tell": 2}, "mean_difference": -5.72, "mean_absolute_difference_as_percent_of_the_mean_size": 42.2, "mean_absolute_difference_in_changes_between_members_as_percent_of_their_mean_size": 32.9}, "LC-ωPBE-D3(BJ) against ωB97M-V": {"on_each_member's_sign": {"agree": 4, "disagree": 0, "too_close_to_tell": 1}, "on_each_pair's_order": {"agree": 8, "disagree": 0, "too_close_to_tell": 2}, "mean_difference": 4.4, "mean_absolute_difference_as_percent_of_the_mean_size": 32.4, "mean_absolute_difference_in_changes_between_members_as_percent_of_their_mean_size": 11.4}, "CCSD(T) against ωB97M-V": {"on_each_member's_sign": {"agree": 4, "disagree": 0, "too_close_to_tell": 1}, "on_each_pair's_order": {"agree": 8, "disagree": 0, "too_close_to_tell": 2}, "mean_difference": -0.88, "mean_absolute_difference_as_percent_of_the_mean_size": 10.3, "mean_absolute_difference_in_changes_between_members_as_percent_of_their_mean_size": 22.0}, "ωB97M-V in C-PCM against ωB97M-V": {"on_each_member's_sign": {"agree": 4, "disagree": 0, "too_close_to_tell": 1}, "on_each_pair's_order": {"agree": 7, "disagree": 0, "too_close_to_tell": 3}, "mean_difference": 0.32, "mean_absolute_difference_as_percent_of_the_mean_size": 10.6, "mean_absolute_difference_in_changes_between_members_as_percent_of_their_mean_size": 25.0}}}]}